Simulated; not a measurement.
{"formula": "Sc4GeBr6", "space_group": "Pbam", "property": "band gap", "method": {"name": "HSE06, without phonons or spin–orbit coupling", "program": "dft", "known_error": "In our tests HSE06 closed several narrow gaps, of up to 0.3 eV, and an optical one of 0.75 eV. A zero can also be false where the real crystal has a lower symmetry."}, "notes": ["The calculation keeps the crystal's symmetry, so it could miss a gap that needs orbitals or charges to order, or atoms to pair."], "values": {"band_gap_eV": 0.0}, "structure": {"cell": {"a": 12.507, "b": 13.184, "c": 3.82}, "sites": [["Sc", "4g", 0.1239, 0.1558, 0], ["Sc", "4h", 0.1151, 0.9174, 0.5], ["Ge", "2a", 0, 0, 0], ["Br", "4g", 0.2465, 0.8292, 0], ["Br", "4h", 0.0093, 0.2575, 0.5], ["Br", "4h", 0.2416, 0.5798, 0.5]], "relaxed_in": "r²SCAN+rVV10", "starting_structure": "a guess, made by putting other elements into another crystal's structure, and relaxing or resizing it with learned potentials"}, "ground_state": {"method": "r²SCAN+rVV10", "program": "dft", "energy_above_hull_meV_per_atom": 0, "band_gap_eV": 0.0, "magnetic_order": "none"}, "run_times": {"this_property": ["HSE06 single point with band energies (22 atoms, 24 k-points, bands at 9 k-points): 29 s on 32 vCPUs (AMD EPYC)."]}}